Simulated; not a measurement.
{"formula": "CaLa2Ni8Pt", "space_group": "R-3m", "property": "Bader charges", "method": {"name": "r²SCAN, with Bader's analysis of the density", "program": "our DFT code", "known_error": "In our tests on over 100 crystals, our DFT code's and VASP's mean charges of an element differed by 0.01 e in the median, and by about 0.3 e at most, in perchlorates, where our DFT code's match a calculation with all the electrons."}, "notes": ["Sites are numbered by element in the order of the structure's list, and are given only where an element's atoms differ by 0.05 e or more.", "A Bader charge is not an oxidation state: in a salt it's usually smaller, and in an alloy it also counts how the atoms share the space.", "Our own script averages the atoms' charges, and gives any maximum of the density on a bond between two like atoms of a non-metal or metalloid to those atoms.", "Electrons between the atoms, as in an electride, count as an atom's unless the density has a maximum there.", "The values leave out spin–orbit coupling."], "caution": "The crystal's structure or ground state is in some doubt; see the notes after the results.", "structure": {"cell": {"a": 5.028, "c": 25.25}, "sites": [["Ca", "3a", 0, 0, 0], ["La", "6c", 0, 0, 0.1332], ["Ni", "6c", 0, 0, 0.3325], ["Ni", "18h", 0.166, 0.834, 0.2571], ["Pt", "3b", 0, 0, 0.5]], "relaxed_in": "r²SCAN", "starting_structure": "a calculated one from the Open Quantum Materials Database"}, "values": {"mean_charges_e": {"Ca": 1.35, "La": 1.29, "Ni": -0.34, "Pt": -1.21}, "charges_of_unlike_sites_e": {"Ni1": -0.24, "Ni2": -0.37}, "mean_basin_volumes_Å3": {"Ca": 12.4, "La": 19.5, "Ni": 14.0, "Pt": 21.1}}, "ground_state": {"method": "r²SCAN", "program": "our DFT code", "energy_above_hull_meV_per_atom": 65, "magnetic_order": "ferromagnetic", "kind_of_order_is_decided_in_this_method": false}, "notes_on_the_results": {"notes": ["The remaining notes are on the crystal's structure and ground state.", "The magnetic order is undecided, since the lowest states are too close to rank with confidence. DFT often gives a metal weak moments that the real one lacks, so this one's may not be real."]}, "run_times": {"this_property": ["Our DFT code, r²SCAN single point with Bader charges (12 atoms, 512 k-points, spin-polarised): 46 s on 16 vCPUs (AMD EPYC)."]}}